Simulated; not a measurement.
{"formula": "CoS6F2", "space_group": "P-1", "property": "Bader charges", "method": {"name": "r²SCAN+rVV10, with Bader's analysis of the density", "program": "our DFT code", "known_error": "In our tests on over 100 crystals, our DFT code's and VASP's mean charges of an element differed by 0.01 e in the median, and by about 0.3 e at most, in perchlorates, where our DFT code's match a calculation with all the electrons."}, "notes": ["Sites are numbered by element in the order of the structure's list, and are given only where an element's atoms differ by 0.05 e or more.", "A Bader charge is not an oxidation state: in a salt it's usually smaller, and in an alloy it also counts how the atoms share the space.", "Our own script averages the atoms' charges, and gives any maximum of the density on a bond between two like atoms of a non-metal or metalloid to those atoms.", "The remaining notes are on the crystal's structure and ground state.", "Without a U, the gap in r²SCAN+rVV10 of a compound with moments on an open d shell can be several times too narrow.", "r²SCAN+rVV10 can choose the wrong magnetic order, or give one to a crystal that really has none."], "values": {"mean_charges_e": {"Co": 1.36, "S": 0.03, "F": -0.75}, "charges_of_unlike_sites_e": {"S1": 0.03, "S2": -0.06, "S3": 0.11}, "mean_basin_volumes_Å3": {"Co": 11.5, "S": 20.3, "F": 14.0}}, "structure": {"cell": {"a": 3.601, "b": 6.89, "c": 6.711, "alpha": 76.96, "beta": 84.27, "gamma": 85}, "sites": [["Co", "1a", 0, 0, 0], ["S", "2i", -0.0569, 0.4287, 0.2415], ["S", "2i", 0.1494, 0.6975, 0.2652], ["S", "2i", 0.1692, 0.2311, 0.4815], ["F", "2i", 0.4511, 0.9333, 0.8449]], "relaxed_in": "r²SCAN+rVV10", "starting_structure": "a calculated one from the Alexandria database"}, "ground_state": {"method": "r²SCAN+rVV10", "program": "our DFT code", "energy_above_hull_meV_per_atom": 199, "magnetic_order": "antiferromagnetic"}, "run_times": {"this_property": ["Our DFT code, r²SCAN+rVV10 single point with Bader charges (18 atoms, 135 k-points, spin-polarised): 54 s on 16 vCPUs (AMD EPYC)."]}}